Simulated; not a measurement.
{"formula": "Fr2NbBr5Cl", "space_group": "I4mm", "property": "refractive index and optical absorption", "method": {"name": "r²SCAN+rVV10 by independent particles, moved to HSE06's gap, without excitons, local fields, phonons or spin–orbit coupling", "program": "dft", "known_error": "We have no test on magnets, and in our tests on 54 other crystals with direct gaps over 1.2 eV, it missed the refractive index measured below the gap by 3% on average."}, "notes": ["Spin–orbit coupling, which is left out, may change the gap and this spectrum.", "The onsets share the error of HSE06's gap. In our one test on a magnet of a 4d or 5d metal HSE06's gap was about 2 eV wider than the measured one, and in 44 magnetic insulators of 3d metals it missed by 0.7 eV on average.", "The remaining notes are on the crystal's structure and ground state.", "Nearly all the compounds of Fr from which the hull is built are copies of like elements' compounds, so a missing competing phase is likelier than usual.", "Without a U, the gap in r²SCAN+rVV10 of a compound with moments on an open d shell can be several times too narrow.", "r²SCAN+rVV10 can choose the wrong magnetic order, or give one to a crystal that really has none."], "caution": "Some of these results are doubtful; see the notes after them.", "structure": {"cell": {"a": 7.738, "c": 10.433}, "sites": [["Fr", "4b", 0, 0.5, 0], ["Nb", "2a", 0, 0, 0.2483], ["Br", "2a", 0, 0, 0.4934], ["Br", "8c", 0.2383, 0.2383, 0.25], ["Cl", "2a", 0, 0, 0.02]], "relaxed_in": "r²SCAN+rVV10", "starting_structure": "a guess, made by putting other elements into another crystal's structure, with its cell estimated from like compounds, by learned potentials and a fit to DFT's volumes"}, "values": {"refractive_index_at_long_wavelengths": 1.93, "electronic_permittivity": 3.74, "refractive_index_at_589_nm": 2.0, "refractive_index_at_589_nm_by_polarisation": {"across c": 2.0, "along c": 2.02}, "birefringence_at_long_wavelengths": 0.029, "birefringence_at_589_nm": 0.034, "abbe_number": null, "onset_of_direct_absorption_at_1_per_μm_eV": 1.72, "onset_above_band_gap_eV": 0.21, "onset_of_direct_absorption_at_10_per_μm_eV": 3.01, "direct_absorption_at_589_nm_per_μm": 0.13, "efficiency_of_an_ideal_solar_cell_0.5_μm_thick_by_direct_absorption_percent": 5.3}, "ground_state": {"method": "r²SCAN+rVV10", "program": "dft", "energy_above_hull_meV_per_atom": 1, "magnetic_order": "antiferromagnetic"}, "notes_on_the_results": {"notes": ["Every transition is moved up by 1.10 eV, which makes the least direct gap 1.51 eV, as in HSE06. That is also its band gap.", "The transition across r²SCAN+rVV10's least direct gap is forbidden or nearly so: its Kane energy 2|p|²/m is under 0.01 eV. No transition at that point up to 3.0 eV higher has a mean Kane energy of 1 eV.", "Some polarisation reaches 1 per μm at 1.70 eV, and each has done so by 2.95 eV. But they don't all reach it at once until 3.54 eV. By axis, it is first reached at 1.73 eV across c and 1.70 eV along c.", "Up to 9 eV, the mean ε₂, smoothed by 0.1 eV, has peaks of 0.12 at 1.8 eV, 0.38 at 3.0 eV, 2.9 at 4.2 eV and 3.1 at 6.5 eV.", "Light of 589 nm lies above the direct gap, so the index there is the real part of a complex one, which we haven't tested and which can change fast with the wavelength. The mean index rises by 0.0812 from 656 to 486 nm, for an Abbe number of 12.4, which doesn't count, since the crystal absorbs at or near those wavelengths.", "Sunlight (AM1.5G) offers 28.6 mA/cm² above the band gap of 1.51 eV, of which a film 500 nm thick on a mirror, with no reflection at its front, absorbs 4.9. With only the radiative loss of a perfect absorber with that gap, a film's efficiency would be 5.3%. That is as uncertain as the absorption near the edge.", "The shift exceeds the gap that it corrects, so the strength of the absorption near the edge is uncertain. Where that absorption is strong, the index is uncertain too, even at long wavelengths. In a magnet one shift for all transitions is crude, and those within an ion's own shell, which colour many such crystals, are missing.", "The order of its spins splits polarisations that the given structure makes alike, so the spread of the onsets is unsure, and the birefringence may owe something to that order."]}, "run_times": {"this_property": ["HSE06 single point with band energies (18 atoms, 8 k-points, bands at 1 k-point, spin-polarised): 32 s on 32 vCPUs (Intel Xeon).", "r²SCAN+rVV10 single point with independent-particle optics, 2 runs (18 atoms, 64 k-points, spin-polarised): 71 s (1 k-point for the optics, 35 empty bands) and 24 min (117 empty bands, k·p interpolation between the k-points) on 16 vCPUs (Intel Xeon).", "Together these used 7.0 vCPU-hours."]}}